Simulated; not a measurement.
{"material": "InSe on CdPSe₃", "family": "stacked monolayers of unlike semiconductors", "design": {"first": "CdPSe3", "second": "InSe"}, "what": "The band offsets of one monolayer on another. The barrier for an electron is the second sheet's conduction edge less the first's, and for a hole the first's valence edge less the second's. Where a sheet's two faces are of different elements, the one named last faces the other sheet. A polar sheet's free structure may be given either way up. No sheet's stability was tested. Structures are Cartesian, in Å.", "method": "Each free sheet is relaxed in r²SCAN+rVV10 within its structure type, after a rough relaxation in PBEsol. Its band edges against the vacuum are HSE06's, with r²SCAN's shift by spin–orbit coupling. A slightly strained common cell, relaxed in r²SCAN+rVV10, adds the dipole that joining makes. It stands for a twisted or incommensurate stack, on which the spacing and binding depend. The sheets' mixing of states and screening of each other are left out, as are excitons, and an alloy is one ordered cell. All is in VASP, without spin polarisation.", "check_against_measurements": {"summary": "No barrier for electrons was scored against a measurement in this family. Five between dichalcogenides of Mo, W or Pt were missed by 0.07 eV on average (Baranowski 2017, Li 2021, Catanzaro 2023, Zhao 2024, Zhang 2025). The one that was found for another sheet, from MoS₂ into BN, is converted from two measurements for holes that disagree (Xing 2020, Huberich 2026), and the calculation is 1.3 eV under their mean. The barrier for holes failed its check, mostly through doubtful measurements that it missed by up to 2.8 eV, as from WSe₂ into SnS₂ (Zribi 2019). It was 0.4 to 0.5 eV too small into BN from three dichalcogenides (Ulstrup 2019, Sushko 2020, Magorrian 2022), and 0.4 too large from MoSe₂ into PbI₂ (Xiao 2020). From WS₂ into GaS it is 0.97 eV, against 0.58 for stoichiometric GaS and 0.92 for a sulphur-poor film (Lu 2021). The least change below is a guess from those misses. No binding energy was checked.", "properties": {"barrier for electrons": {"bar": "unchecked", "least_change_taken_as_resolved": "0.6 eV"}}, "failed": {"barrier for holes": "an error in a change of 1.12 eV, against a bar of 0.35 and 1.07 for predicting no change, mostly through three doubtful measurements among nine"}}, "caution": "Some of these results are doubtful; see the notes after them.", "first": {"name": "CdPSe3", "formula": "CdPSe3", "structure_type": "a honeycomb of cations around pairs of P, like FePS₃", "edges_against_the_facing_vacuum_eV": {"r2SCAN": {"valence": -5.884, "conduction": -4.01}, "HSE06": {"valence": -6.225, "conduction": -3.851}, "HSE06_with_spin_orbit_shift": {"valence": -6.217, "conduction": -3.848}}, "edges_in_this_cell's_zone": ["K", "Γ"], "gap_eV": 2.368, "least_direct_gap_eV": 2.608, "vacuum_rise_from_far_to_facing_side_eV": 0.0, "before_relaxing": {"symbols": ["Cd", "Cd", "Se", "Se", "Se", "Se", "Se", "Se", "P", "P"], "cell": [[6.65399, 0.0, 0.0], [-3.326995, 5.762524, 0.0], [0.0, 0.0, 17.541777]], "positions": [[0.0, 0.0, 8.876897], [3.326995, 1.920841, 8.66488], [-1.003358, 1.968342, 7.0], [1.120682, 2.036079, 10.541777], [-1.120682, 5.647286, 7.0], [-2.124039, 3.773946, 10.541777], [1.003358, 5.715023, 10.541777], [2.124039, 3.90942, 7.0], [0.0, 3.841683, 7.637101], [0.0, 3.841683, 9.904676]]}, "relaxed": {"symbols": ["Cd", "Cd", "Se", "Se", "Se", "Se", "Se", "Se", "P", "P"], "cell": [[6.523914, 1e-06, 0.0], [-3.261958, 5.649875, 0.0], [0.0, 0.0, 17.546954]], "positions": [[0.0, 0.0, 8.832811], [3.261957, 1.883292, 8.714143], [-1.013118, 1.935481, 7.0], [1.079222, 1.973647, 10.546954], [-1.079223, 5.559521, 7.0], [-2.09234, 3.728418, 10.546954], [1.013117, 5.597686, 10.546954], [2.09234, 3.804749, 7.0], [-0.0, 3.766584, 7.644017], [-0.0, 3.766584, 9.902937]]}}, "second": {"name": "InSe", "formula": "InSe", "structure_type": "like GaSe, with pairs of bonded cations", "edges_against_the_facing_vacuum_eV": {"r2SCAN": {"valence": -6.247, "conduction": -4.191}, "HSE06": {"valence": -6.51, "conduction": -4.098}, "HSE06_with_spin_orbit_shift": {"valence": -6.481, "conduction": -4.092}}, "edges_in_this_cell's_zone": ["0.26 Å⁻¹ from Γ", "Γ"], "gap_eV": 2.388, "least_direct_gap_eV": 2.426, "vacuum_rise_from_far_to_facing_side_eV": 0.0, "before_relaxing": {"symbols": ["Se", "In", "In", "Se"], "cell": [[4.0348, 0.0, 0.0], [-2.0174, 3.494239, 0.0], [0.0, 0.0, 19.238218]], "positions": [[0.0, 2.329493, 7.0], [0.0, 0.0, 8.199109], [0.0, 0.0, 11.039109], [0.0, 2.329493, 12.238218]]}, "relaxed": {"symbols": ["Se", "In", "In", "Se"], "cell": [[4.011502, 0.0, 0.0], [-2.005751, 3.474063, 0.0], [0.0, 0.0, 19.338105]], "positions": [[-0.0, 2.316042, 7.0], [-0.0, 0.0, 8.276036], [-0.0, 0.0, 11.062069], [-0.0, 2.316042, 12.338105]]}}, "alignment": "type II, with electrons in InSe and holes in CdPSe₃, 2.17 eV apart", "barriers_from_first_into_second_eV": {"electron": -0.203, "hole": 0.223}, "stack": {"principal_strains": [[0.0065, 0.0065], [-0.0064, -0.0064]], "spacing_A": 3.523, "rigid_binding_meV_per_A2": 11.89, "rise_of_second_sheet_by_the_dipole_eV": 0.041, "before_relaxing": {"symbols": ["Cd", "Cd", "Se", "Se", "Se", "Se", "Se", "Se", "P", "P", "Cd", "Cd", "Se", "Se", "Se", "Se", "Se", "Se", "P", "P", "Cd", "Cd", "Se", "Se", "Se", "Se", "Se", "Se", "P", "P", "Cd", "Cd", "Se", "Se", "Se", "Se", "Se", "Se", "P", "P", "Cd", "Cd", "Se", "Se", "Se", "Se", "Se", "Se", "P", "P", "Cd", "Cd", "Se", "Se", "Se", "Se", "Se", "Se", "P", "P", "Cd", "Cd", "Se", "Se", "Se", "Se", "Se", "Se", "P", "P", "Se", "In", "In", "Se", "Se", "In", "In", "Se", "Se", "In", "In", "Se", "Se", "In", "In", "Se", "Se", "In", "In", "Se", "Se", "In", "In", "Se", "Se", "In", "In", "Se", "Se", "In", "In", "Se", "Se", "In", "In", "Se", "Se", "In", "In", "Se", "Se", "In", "In", "Se", "Se", "In", "In", "Se", "Se", "In", "In", "Se", "Se", "In", "In", "Se", "Se", "In", "In", "Se", "Se", "In", "In", "Se", "Se", "In", "In", "Se", "Se", "In", "In", "Se", "Se", "In", "In", "Se"], "cell": [[17.373559, 0.0, 0.0], [8.686779, 15.045942, 0.0], [0.0, 0.0, 26.161059]], "positions": [[14.891622, 12.896522, 8.832811], [13.650653, 9.314155, 8.714143], [16.937834, 12.091445, 7.0], [15.370976, 10.683688, 10.546954], [19.376141, 9.377568, 7.0], [18.940416, 11.438384, 10.546954], [17.809283, 7.969811, 10.546954], [15.8067, 8.622871, 7.0], [17.373558, 10.030627, 7.644017], [17.373558, 10.030627, 9.902937], [21.096464, 10.747102, 8.832811], [19.855495, 7.164734, 8.714143], [5.769118, 9.942025, 7.0], [21.575819, 8.534268, 10.546954], [8.207425, 7.228147, 7.0], [7.771699, 9.288964, 10.546954], [6.640566, 5.820391, 10.546954], [4.637984, 6.473451, 7.0], [6.204842, 7.881207, 7.644017], [6.204842, 7.881207, 9.902937], [9.927748, 8.597681, 8.832811], [8.686779, 5.015314, 8.714143], [11.97396, 7.792604, 7.0], [10.407103, 6.384847, 10.546954], [14.412267, 5.078727, 7.0], [13.976542, 7.139544, 10.546954], [12.845409, 3.670971, 10.546954], [10.842826, 4.324031, 7.0], [12.409684, 5.731787, 7.644017], [12.409684, 5.731787, 9.902937], [16.13259, 6.448261, 8.832811], [14.891621, 2.865894, 8.714143], [18.178802, 5.643184, 7.0], [16.611945, 4.235427, 10.546954], [3.243551, 2.929307, 7.0], [20.181384, 4.990124, 10.546954], [1.676693, 1.52155, 10.546954], [17.047669, 2.17461, 7.0], [18.614527, 3.582366, 7.644017], [18.614527, 3.582366, 9.902937], [4.963874, 4.298841, 8.832811], [3.722905, 0.716473, 8.714143], [7.010086, 3.493764, 7.0], [5.443229, 2.086007, 10.546954], [9.448393, 0.779886, 7.0], [9.012668, 2.840703, 10.546954], [16.568314, 14.418072, 10.546954], [5.878952, 0.02519, 7.0], [7.445811, 1.432946, 7.644017], [7.445811, 1.432946, 9.902937], [11.168716, 2.14942, 8.832811], [18.614526, 13.612995, 8.714143], [13.214929, 1.344343, 7.0], [20.33485, 14.982529, 10.546954], [24.340015, 13.676408, 7.0], [15.21751, 0.691283, 10.546954], [22.773156, 12.268652, 10.546954], [20.770574, 12.921712, 7.0], [22.337432, 14.329468, 7.644017], [22.337432, 14.329468, 9.902937], [0.0, 0.0, 8.832811], [7.44581, 11.463575, 8.714143], [10.732991, 14.240865, 7.0], [9.166134, 12.833108, 10.546954], [13.171298, 11.526988, 7.0], [12.735573, 13.587805, 10.546954], [11.60444, 10.119232, 10.546954], [9.601858, 10.772291, 7.0], [11.168716, 12.180048, 7.644017], [11.168716, 12.180048, 9.902937], [18.140757, 6.24117, 19.161059], [20.426752, 6.505134, 17.885023], [20.426752, 6.505134, 15.09899], [18.140757, 6.24117, 13.822954], [14.940365, 3.865495, 19.161059], [17.22636, 4.129458, 17.885023], [17.22636, 4.129458, 15.09899], [14.940365, 3.865495, 13.822954], [11.739973, 1.489819, 19.161059], [14.025967, 1.753783, 17.885023], [14.025967, 1.753783, 15.09899], [11.739973, 1.489819, 13.822954], [20.883951, 12.576303, 19.161059], [23.169945, 12.840267, 17.885023], [23.169945, 12.840267, 15.09899], [20.883951, 12.576303, 13.822954], [17.683558, 10.200628, 19.161059], [19.969553, 10.464592, 17.885023], [19.969553, 10.464592, 15.09899], [17.683558, 10.200628, 13.822954], [14.483166, 7.824953, 19.161059], [16.769161, 8.088917, 17.885023], [16.769161, 8.088917, 15.09899], [14.483166, 7.824953, 13.822954], [11.282774, 5.449278, 19.161059], [13.568768, 5.713242, 17.885023], [13.568768, 5.713242, 15.09899], [11.282774, 5.449278, 13.822954], [8.082381, 3.073603, 19.161059], [10.368376, 3.337567, 17.885023], [10.368376, 3.337567, 15.09899], [8.082381, 3.073603, 13.822954], [4.881989, 0.697928, 19.161059], [7.167984, 0.961892, 17.885023], [7.167984, 0.961892, 15.09899], [4.881989, 0.697928, 13.822954], [17.22636, 14.160087, 19.161059], [19.512354, 14.42405, 17.885023], [19.512354, 14.42405, 15.09899], [17.22636, 14.160087, 13.822954], [14.025967, 11.784412, 19.161059], [16.311962, 12.048375, 17.885023], [16.311962, 12.048375, 15.09899], [14.025967, 11.784412, 13.822954], [10.825575, 9.408736, 19.161059], [13.111569, 9.6727, 17.885023], [13.111569, 9.6727, 15.09899], [10.825575, 9.408736, 13.822954], [7.625182, 7.033061, 19.161059], [9.911177, 7.297025, 17.885023], [9.911177, 7.297025, 15.09899], [7.625182, 7.033061, 13.822954], [4.42479, 4.657386, 19.161059], [6.710785, 4.92135, 17.885023], [6.710785, 4.92135, 15.09899], [4.42479, 4.657386, 13.822954], [18.597956, 2.281711, 19.161059], [3.510392, 2.545675, 17.885023], [3.510392, 2.545675, 15.09899], [18.597956, 2.281711, 13.822954], [24.084343, 14.951978, 19.161059], [0.31, 0.17, 17.885023], [0.31, 0.17, 15.09899], [24.084343, 14.951978, 13.822954], [10.368376, 13.368195, 19.161059], [12.65437, 13.632159, 17.885023], [12.65437, 13.632159, 15.09899], [10.368376, 13.368195, 13.822954], [7.167984, 10.99252, 19.161059], [9.453978, 11.256484, 17.885023], [9.453978, 11.256484, 15.09899], [7.167984, 10.99252, 13.822954], [21.34115, 8.616845, 19.161059], [6.253586, 8.880809, 17.885023], [6.253586, 8.880809, 15.09899], [21.34115, 8.616845, 13.822954]]}, "relaxed": {"symbols": ["Cd", "Cd", "Se", "Se", "Se", "Se", "Se", "Se", "P", "P", "Cd", "Cd", "Se", "Se", "Se", "Se", "Se", "Se", "P", "P", "Cd", "Cd", "Se", "Se", "Se", "Se", "Se", "Se", "P", "P", "Cd", "Cd", "Se", "Se", "Se", "Se", "Se", "Se", "P", "P", "Cd", "Cd", "Se", "Se", "Se", "Se", "Se", "Se", "P", "P", "Cd", "Cd", "Se", "Se", "Se", "Se", "Se", "Se", "P", "P", "Cd", "Cd", "Se", "Se", "Se", "Se", "Se", "Se", "P", "P", "Se", "In", "In", "Se", "Se", "In", "In", "Se", "Se", "In", "In", "Se", "Se", "In", "In", "Se", "Se", "In", "In", "Se", "Se", "In", "In", "Se", "Se", "In", "In", "Se", "Se", "In", "In", "Se", "Se", "In", "In", "Se", "Se", "In", "In", "Se", "Se", "In", "In", "Se", "Se", "In", "In", "Se", "Se", "In", "In", "Se", "Se", "In", "In", "Se", "Se", "In", "In", "Se", "Se", "In", "In", "Se", "Se", "In", "In", "Se", "Se", "In", "In", "Se", "Se", "In", "In", "Se"], "cell": [[17.373559, 0.0, 0.0], [8.686779, 15.045942, 0.0], [0.0, 0.0, 26.422105]], "positions": [[14.891219, 12.895772, 8.827186], [13.651666, 9.31593, 8.710137], [16.941671, 12.082658, 7.002772], [15.382581, 10.682688, 10.547554], [19.365673, 9.377941, 7.002114], [18.938654, 11.433851, 10.542058], [17.804984, 7.978968, 10.547995], [15.812197, 8.63115, 7.00434], [17.374105, 10.03118, 7.64183], [17.374742, 10.031168, 9.900999], [21.095121, 10.74829, 8.825925], [19.853771, 7.164166, 8.709581], [5.774241, 9.934088, 7.003662], [21.58551, 8.532548, 10.517044], [8.200084, 7.228451, 7.000289], [7.767022, 9.278396, 10.542869], [6.630793, 5.821786, 10.536527], [4.643569, 6.481465, 7.001821], [6.207281, 7.879657, 7.638192], [6.20909, 7.877425, 9.894598], [9.927239, 8.595889, 8.826632], [8.686643, 5.015944, 8.70938], [11.979575, 7.783597, 7.002442], [10.408805, 6.39246, 10.530337], [14.403315, 5.078741, 7.005041], [13.966841, 7.127214, 10.534642], [12.836745, 3.679341, 10.544961], [10.847293, 4.330143, 7.000131], [12.406991, 5.730139, 7.639391], [12.40464, 5.729488, 9.89644], [16.133598, 6.448992, 8.828124], [14.891509, 2.865758, 8.710188], [18.181877, 5.635544, 7.004078], [16.623793, 4.231572, 10.547414], [3.234791, 2.93131, 7.001146], [20.174062, 4.980846, 10.542679], [1.679546, 1.520488, 10.519274], [17.052301, 2.184133, 7.000838], [18.614712, 3.581522, 7.639533], [18.614393, 3.581442, 9.897711], [4.96509, 4.299821, 8.827702], [3.722141, 0.715759, 8.709651], [7.013848, 3.48725, 7.000309], [5.456656, 2.094315, 10.538999], [9.43791, 0.778636, 7.001352], [9.019756, 2.82942, 10.523213], [16.557306, 14.427909, 10.526105], [5.882222, 0.033513, 7.002813], [7.445431, 1.435036, 7.637164], [7.445607, 1.436421, 9.892657], [11.168104, 2.149596, 8.826611], [18.616032, 13.611185, 8.709638], [13.216997, 1.335386, 7.001425], [20.342542, 14.976074, 10.539126], [24.330224, 13.677007, 7.001395], [15.209708, 0.696046, 10.519519], [22.776727, 12.278973, 10.543733], [20.776218, 12.927531, 7.002248], [22.337482, 14.329119, 7.639227], [22.337145, 14.328431, 9.897561], [8.687312, 15.045485, 8.821817], [7.446025, 11.464534, 8.711099], [10.737349, 14.232554, 7.0], [9.166603, 12.826361, 10.530354], [13.162973, 11.529384, 7.003326], [12.728575, 13.583666, 10.546052], [11.607365, 10.132284, 10.532664], [9.607944, 10.779362, 7.002399], [11.168319, 12.181875, 7.639654], [11.169327, 12.184085, 9.897878], [18.140783, 6.241446, 19.420561], [20.427038, 6.502951, 18.129717], [20.423882, 6.499346, 15.347081], [18.138774, 6.238767, 14.051238], [14.939825, 3.865703, 19.420549], [17.224747, 4.13118, 18.129891], [17.222963, 4.132407, 15.348875], [14.939947, 3.864765, 14.051062], [11.739663, 1.491176, 19.420563], [14.025294, 1.754406, 18.13115], [14.023449, 1.75579, 15.347221], [11.736954, 1.494529, 14.052782], [20.884517, 12.575679, 19.421259], [23.169294, 12.840255, 18.131152], [23.168568, 12.836509, 15.348498], [20.883477, 12.57643, 14.051181], [17.682875, 10.200555, 19.421302], [19.968071, 10.464783, 18.130357], [19.965915, 10.468839, 15.348512], [17.681269, 10.1991, 14.054207], [14.48366, 7.826578, 19.418985], [16.770181, 8.089247, 18.129362], [16.772306, 8.090104, 15.348379], [14.488863, 7.830671, 14.065158], [11.28378, 5.449011, 19.420212], [13.57068, 5.714325, 18.129927], [13.570473, 5.71216, 15.346194], [11.286328, 5.447358, 14.059982], [8.081487, 3.0735, 19.419951], [10.366572, 3.338167, 18.131074], [10.368527, 3.337276, 15.349174], [8.075184, 3.074689, 14.065674], [4.881182, 0.697759, 19.420253], [7.166663, 0.961282, 18.131627], [7.165277, 0.959824, 15.349806], [4.878761, 0.69152, 14.053701], [17.227113, 14.159698, 19.419102], [19.514992, 14.424199, 18.131391], [19.517979, 14.42461, 15.349976], [17.23432, 14.158129, 14.069144], [14.02707, 11.783952, 19.422105], [16.311282, 12.047124, 18.130584], [16.310464, 12.046224, 15.348044], [14.023646, 11.786497, 14.051607], [10.826102, 9.408395, 19.419122], [13.112783, 9.675153, 18.130357], [13.110396, 9.673713, 15.347345], [10.820962, 9.400405, 14.060074], [7.625243, 7.032884, 19.421794], [9.910993, 7.29568, 18.131345], [9.910162, 7.294806, 15.35061], [7.628104, 7.034639, 14.056314], [4.424862, 4.656741, 19.42065], [6.710487, 4.922777, 18.130504], [6.709004, 4.922958, 15.350536], [4.430045, 4.657706, 14.050695], [18.597406, 2.281599, 19.418467], [3.510764, 2.545998, 18.129652], [3.511869, 2.546549, 15.344218], [18.59235, 2.289267, 14.066878], [24.084459, 14.952921, 19.419632], [0.309874, 0.169623, 18.130822], [0.312849, 0.168795, 15.35064], [24.085103, 14.944999, 14.069155], [10.368532, 13.368008, 19.420397], [12.655265, 13.630133, 18.130602], [12.656544, 13.631492, 15.349229], [10.376356, 13.371345, 14.057713], [7.168143, 10.992441, 19.420082], [9.454043, 11.256317, 18.131202], [9.454003, 11.257196, 15.343528], [7.166672, 10.995901, 14.049661], [21.342483, 8.616363, 19.417397], [6.256498, 8.879783, 18.130884], [6.256218, 8.884029, 15.348473], [21.336822, 8.617465, 14.0758]]}}, "notes_on_the_results": {"warnings": ["One barrier is too near zero for this method to settle the type of alignment."]}, "run_times": ["r²SCAN+rVV10 relaxation of a free sheet in VASP, on 5×5 k-points (10 atoms): 875 s on 16 vCPUs (AMD EPYC).", "r²SCAN and HSE06 bands of a free sheet in VASP, on 6×6 k-points (10 atoms): 151 s on 60 vCPUs (AMD EPYC).", "r²SCAN bands of a free sheet with spin–orbit coupling in VASP, on 6×6 k-points (10 atoms): 87 s on 60 vCPUs (AMD EPYC).", "r²SCAN+rVV10 relaxation of a free sheet in VASP, on 8×8 k-points (4 atoms): 367 s on 16 vCPUs (AMD EPYC).", "r²SCAN and HSE06 bands of a free sheet in VASP, on 12×12 k-points (4 atoms): 353 s on 16 vCPUs (AMD EPYC).", "r²SCAN bands of a free sheet with spin–orbit coupling in VASP, on 24×24 k-points (4 atoms): 667 s on 16 vCPUs (AMD EPYC).", "r²SCAN+rVV10 search for the stack's spacing in VASP, on 2×2 k-points (146 atoms): 6,971 s on 60 vCPUs (AMD EPYC).", "r²SCAN+rVV10 relaxation of the stack in VASP, on 2×2 k-points, 2 runs (146 atoms): 5,608 to 7,392 s each on 60 vCPUs (AMD EPYC).", "r²SCAN+rVV10 energy and dipole of the stack in VASP, on 2×2 k-points (146 atoms): 5,647 s on 60 vCPUs (AMD EPYC).", "r²SCAN+rVV10 energy and dipole of the stack's lower sheet in VASP, on 2×2 k-points (70 atoms): 1,013 s on 60 vCPUs (AMD EPYC).", "r²SCAN+rVV10 energy and dipole of the stack's upper sheet in VASP, on 2×2 k-points (76 atoms): 2,661 s on 60 vCPUs (Intel Xeon)."]}